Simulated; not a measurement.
{"formula": "CsRbHI3", "space_group": "Cmcm", "property": "electric field gradients and quadrupole couplings", "method": {"name": "r²SCAN+rVV10", "program": "dft", "known_error": "In our tests on 74 crystals, 83 quadrupole couplings of various elements lay typically 10% from the measured ones, and within 25% four times in five, though small ones can be far off."}, "notes": ["The gradients are for atoms at rest. Vzz is the tensor's principal value of largest size. A coupling is the size of eQVzz/h, for the isotope's tabulated quadrupole moment Q (Stone, IAEA, INDC(NDS)-0833, 2021). A site's number counts its element's sites in the structure's order.", "Spin–orbit coupling is left out, which can move the gradients at and beside I. In our tests it moved some heavy elements' by next to nothing, and Bi's in Bi₂Se₃ by over half.", "Our tests had no ²H.", "The remaining notes are on the crystal's structure and ground state.", "The gap of a halide in r²SCAN+rVV10 is typically 25 to 35% too narrow, by our tests.", "With spin–orbit coupling a gap in r²SCAN+rVV10 is usually too narrow, so it needn't be nearer the real one than the gap without."], "values": {"sites": {"Cs": {"Vzz_1e21_V_per_m2": 4.74, "asymmetry": 0.65, "isotope": "133Cs", "quadrupole_coupling_size_MHz": 0.393, "highest_NQR_line_MHz": 0.08}, "Rb": {"Vzz_1e21_V_per_m2": -5.28, "asymmetry": 0.17, "isotope": "87Rb", "quadrupole_coupling_size_MHz": 17.1, "highest_NQR_line_MHz": 8.57}, "H": {"Vzz_1e21_V_per_m2": 0.39, "asymmetry": 0.05, "isotope": "2H", "quadrupole_coupling_size_MHz": 0.027, "highest_NQR_line_MHz": 0.02}, "I1": {"Vzz_1e21_V_per_m2": 2.44, "asymmetry": 0.13, "Vzz_axis": "along b", "isotope": "127I", "quadrupole_coupling_size_MHz": 40.5, "highest_NQR_line_MHz": 12.1}, "I2": {"Vzz_1e21_V_per_m2": 42.5, "asymmetry": 0.05, "Vzz_axis": "along c (towards a neighbouring H)", "isotope": "127I", "quadrupole_coupling_size_MHz": 708, "highest_NQR_line_MHz": 212}}}, "structure": {"cell": {"a": 5.38, "b": 18.197, "c": 11.376}, "sites": [["Cs", "4c", 0, 0.2546, 0.25], ["Rb", "4a", 0, 0, 0], ["H", "4c", 0, 0.6323, 0.25], ["I", "4c", 0, 0.8915, 0.25], ["I", "8f", 0, 0.3653, 0.5811]], "relaxed_in": "r²SCAN+rVV10", "starting_structure": "a calculated one from the Alexandria database"}, "ground_state": {"method": "r²SCAN+rVV10", "program": "dft", "energy_above_hull_meV_per_atom": 69, "magnetic_order": "none"}, "notes_on_the_results": {"notes": ["By Löwdin's projections, I1's p orbital along the axis of Vzz holds 1.86 electrons, and the two across it 1.88 each on average; I2's p orbital along the axis of Vzz holds 1.53 electrons, and the two across it 1.90 each on average. These counts move charge from anions to cations, so they compare only between sites with like neighbours, and to about 0.03 electron. In our tests such counts followed large changes of a gradient, but not always those of about 10%."]}, "run_times": {"this_property": ["r²SCAN+rVV10 single point with electric field gradients (12 atoms, 80 k-points): 64 s on 4 vCPUs (Intel Xeon).", "r²SCAN+rVV10 single point (12 atoms, 80 k-points): 81 s on 4 vCPUs (Intel Xeon).", "Together these used 9.7 vCPU-minutes."]}}